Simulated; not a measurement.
{"formula": "C8H5BrN4", "space_group": "P2_1/c", "property": "relaxed structure and formation energy", "method": {"name": "r²SCAN+rVV10", "program": "dft", "known_error": "On molecular and organic crystals with hydrogen in our tests, none with a Hubbard U, it put 14 formation energies 0.1 eV per atom below their measured enthalpies, and made volumes 5% too small, on average. Its competing phases and elements may have used any of our builds. Put on one zero, their energies agreed within 0.13 meV per atom in nine of ten, but about one magnetic run in fifty ended in another state."}, "notes": ["The hull is built from a list of measured and predicted phases of these elements, in the same method. Most of those were relaxed by a learned potential and then loosely by DFT, which in a few left the potential's cell as it was.", "The formation energy leaves out zero-point energy, which matters with so much hydrogen.", "The cohesive energy is relative to free atoms, and not to free molecules.", "An organic compound can lie far above the hull and still keep, since its bonds change only over high barriers.", "The groups are judged by their atoms' distances, and leave out bonds to metals.", "A label such as C1 counts that element's sites, in the structure's order.", "The formation energy is relative to graphite, H₂ molecules, N₂ molecules and solid Br₂.", "Our list of phases has no other structure of this formula, so none was compared.", "In a crystal of molecules, the gap in r²SCAN+rVV10 was typically 35 to 45% narrower than by G₀W₀ in our tests."], "structure": {"cell": {"a": 5.366, "b": 21.215, "c": 7.913, "beta": 119.38}, "sites": [["C", "4e", 0.0381, 0.1173, 0.2388], ["C", "4e", 0.0414, 0.6552, 0.1522], ["C", "4e", 0.2068, 0.5355, 0.2257], ["C", "4e", 0.2052, 0.6283, 0.0795], ["C", "4e", 0.2293, 0.0693, 0.8792], ["C", "4e", 0.3053, 0.0302, 0.77], ["C", "4e", 0.4816, 0.1496, 0.8464], ["C", "4e", 0.482, 0.0568, 0.7059], ["H", "4e", 0.0974, 0.0517, 0.9379], ["H", "4e", 0.167, 0.1356, 0.1783], ["H", "4e", 0.2689, 0.6543, -0.0116], ["H", "4e", 0.445, 0.5294, 0.8771], ["H", "4e", 0.4482, 0.6983, 0.6236], ["N", "4e", 0.044, 0.5574, 0.2978], ["N", "4e", 0.288, 0.5684, 0.1166], ["N", "4e", 0.3169, 0.129, 0.9178], ["N", "4e", 0.4306, 0.6165, 0.7574], ["Br", "4e", 0.0706, 0.2404, 0.395]], "relaxed_in": "r²SCAN+rVV10", "before_relaxation": {"source": "a measured one from the Crystallography Open Database", "space_group": "P2_1/c", "cell": {"a": 5.461, "b": 21.432, "c": 8.018, "beta": 117.78}, "sites": [["C", "4e", 0.0251, 0.1172, 0.2359], ["C", "4e", 0.0546, 0.6538, 0.1554], ["C", "4e", 0.2082, 0.5349, 0.2266], ["C", "4e", 0.212, 0.626, 0.0814], ["C", "4e", 0.224, 0.0686, 0.8793], ["C", "4e", 0.3006, 0.0309, 0.7698], ["C", "4e", 0.466, 0.1489, 0.8453], ["C", "4e", 0.4716, 0.0581, 0.7049], ["H", "4e", 0.1097, 0.0515, 0.9279], ["H", "4e", 0.1367, 0.135, 0.1862], ["H", "4e", 0.2655, 0.6499, 0.004], ["H", "4e", 0.4684, 0.5335, 0.8678], ["H", "4e", 0.4762, 0.6912, 0.6285], ["N", "4e", 0.0513, 0.5574, 0.3009], ["N", "4e", 0.2902, 0.5663, 0.1166], ["N", "4e", 0.3055, 0.1282, 0.9183], ["N", "4e", 0.445, 0.6176, 0.7594], ["Br", "4e", 0.0498, 0.2383, 0.3905]]}}, "values": {"formation_energy_eV_per_atom": 0.09, "energy_above_hull_meV_per_atom": 327, "cohesive_energy_eV_per_atom": 5.13, "band_gap_eV": 2.94, "gap_is_direct": false, "least_direct_gap_eV": 2.95, "density_g_per_cm3": 2.01, "volume_Å3_per_atom": 10.9, "magnetic_order": "none", "covalent_groups_of_non_metals_per_formula_unit": {"C8H5BrN4": 1}, "dimensions_of_bonding": 0, "is_polar": false, "nearest_neighbours_Å": {"C–H": 1.08, "C–N": 1.33, "C–C": 1.39, "C–Br": 1.88}, "neighbours": {"C1, C4, C5 and C8": "1 H at 1.08 to 1.09 Å, 1 N at 1.33 Å and 1 C at 1.39 to 1.40 Å (N–C–C 121 to 122°)", "C2": "2 C at 1.39 Å (118° apart) and 1 Br at 1.88 Å", "C3": "2 N at 1.34 Å and 1 C at 1.47 Å", "C6": "3 C (1 at 1.39, 1 at 1.40 and 1 at 1.47 Å)", "C7": "1 H at 1.09 Å and 2 N at 1.33 Å (N–C–N 127°)", "H1, H2, H3, H4 and H5": "1 C at 1.08 to 1.09 Å", "N1, N2, N3 and N4": "2 C at 1.33 to 1.34 Å (116 to 117° apart)", "Br": "1 C at 1.88 Å"}, "lowest_mixture_of_other_formulas": [{"formula": "C", "share_of_atoms": 0.417}, {"formula": "NH4Br", "space_group": "P-43m", "share_of_atoms": 0.333, "formation_energy_eV_per_atom": -0.6, "structure_is_from": "the Materials Project"}, {"formula": "C3H6N6", "space_group": "P2_1/c", "share_of_atoms": 0.139, "formation_energy_eV_per_atom": -0.23}, {"formula": "N2", "space_group": "P4_2/mnm", "share_of_atoms": 0.111, "formation_energy_eV_per_atom": -0.047, "structure_is_from": "the Materials Project"}], "energy_above_that_mixture_meV_per_atom": 327}, "measured": ["Measured at 186 K: a = 5.461 Å, b = 21.432 Å, c = 8.018 Å and β = 117.78° (The Journal of Physical Chemistry C, 2019; COD 1556717). The relaxed volume is 5.5% smaller. In the measured cell, the relaxed fractional coordinates put every atom but H within 0.12 Å of its measured place, and every H within 0.21 Å. A measured place of H is often rough, above all where it was found with X-rays, which hardly see H and put it too near the atom that it is bonded to."], "notes_on_the_results": {"notes": ["DFT reaches this structure both by itself and after a learned potential has taken the relaxation's first steps. No distortion of lower symmetry was looked for, except any that an order of spins or orbitals brings, so the crystal may be unstable against one.", "Its volume ends 5% smaller than in the measured structure from which it began. The calculation leaves out thermal and zero-point expansion.", "The strongest bonds, judged by their lengths, form separate C₈H₅N₄Br groups, and the shortest contact between those is H–H at 2.14 Å. Between atoms other than H it is N–Br at 3.04 Å.", "No moments survive from a start with parallel spins.", "The band gap is indirect, from Γ to the zone-boundary point k = (0.5, 0, 0). The least direct gap lies at Γ. Here k is in the reciprocal axes of the conventional cell."]}, "run_times": {"relaxation_and_ground_state": ["The learned potential PET-MAD, first guess at the structure, which DFT may not use (72 atoms): 26 s on 4 vCPUs (Intel Xeon).", "r²SCAN+rVV10 single point, 2 runs (72 atoms, spin-polarised): 19 s (16 k-points) and 21 s (12 k-points) on 16 vCPUs (AMD EPYC).", "r²SCAN+rVV10 relaxation, 5 runs (72 atoms): from 12 s (16 k-points, 2 steps) to 32 s (12 k-points, 13 steps) on 16 vCPUs (AMD EPYC), summing to 1.8 min.", "r²SCAN+rVV10 single point with band energies, 3 runs (72 atoms, 16 k-points): from 16 s (bands at 11 k-points) to 44 s (bands at 72 k-points) on 16 vCPUs, summing to 79 s.", "Together these used 63 vCPU-minutes."]}}